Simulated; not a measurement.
{"material": "amorphous Hf₅₆Sc₂₅Si₁₁Al₈ oxide", "family": "amorphous high-κ oxides", "design": {"base": "Hf", "second": "Sc", "second_percent": 25, "third": "Al", "third_percent": 8, "fourth": "Si", "fourth_percent": 11, "nitrogen": 0}, "nominal_atomic_percent": {"Al": 2.82, "Hf": 19.75, "O": 64.73, "Sc": 8.82, "Si": 3.88}, "method": "One cell of this glass, which learned potentials quenched from the melt and DFT then relaxed. One cell's values scatter about the glass's. Springs kept the hot anions from pairing. So fast a quench leaves more disorder than a real glass has, and the composition may really crystallise or unmix. VASP then calculated the cells in r²SCAN+rVV10 at one k-point, without spin. A cell counts as relaxed if no force is over 0.15 eV/Å. A learned potential proposes how the ions follow a strain or a field, and directions in which it slides are pinned. That can leave one cell's modulus a fifth too high. The moduli are Voigt's averages, an upper bound. Neighbours are counted within 1.32 times the cation's usual distance to its three nearest anions, and their means are over the cations. The mean bond length averages each kind of bond's median. The formation energy is from the elements' crystals and molecules, whose runs had their own cutoff and k-meshes, with no correction. The electrons' responses are plain r²SCAN's. The spectrum is of independent electrons on a finer mesh, with the empty bands raised by HSE06's shift. Tauc's line is fitted where α is 30,000 to 200,000 per cm, and no gap is given where it ends well below the cells' lowest transitions. The index is at 633 nm, from ε∞ in a finite field, with that spectrum's dispersion.", "check_against_measurements": {"summary": "Against measurements on dense films and bulk glasses of oxides and oxynitrides, this method's mean error, and its root-mean-square error in a change, were: density 1% low and 5% (45 cases); Young's modulus 18% low and 21% (29 cases); index 1% high and 3% (34 cases); dielectric constant κ 3% low and 37% (76 cases); Tauc gap 13% low and 23% (31 cases, and 1 with no value). Over amorphous materials of all sorts, they were 1% high and 2% for 50 bond lengths, and 1% high and 13% for 53 coordination numbers. No formation energy or thermal conductivity was compared.", "properties": {"density": {"bar": "met", "least_change_taken_as_resolved": "12%"}, "Young's modulus": {"bar": "missed, with an error in a change of 21% (23% among films), against a bar of 11% and 64% for predicting no change", "least_change_taken_as_resolved": "26%"}, "refractive index": {"bar": "missed, with an error in a change of 4.1% among films, against a bar of 3.5% and 19% for predicting no change", "least_change_taken_as_resolved": "7%"}, "dielectric constant κ": {"bar": "missed, with an error in a change of 37% (45% among films), against a bar of 15% and 90% for predicting no change", "least_change_taken_as_resolved": "57%"}, "Tauc gap": {"bar": "missed, with an error in a change of 23%, against a bar of 9% and 39% for predicting no change", "least_change_taken_as_resolved": "26%"}, "mean bond length": {"bar": "missed, with an error in a change of 2.7% among films, against a bar of 2% and 22% for predicting no change", "least_change_taken_as_resolved": "4%"}, "mean coordination number": {"bar": "missed, with an error in a change of 13% (15% among films), against a bar of 10% and 69% for predicting no change", "least_change_taken_as_resolved": "17%"}}}, "atoms_in_the_cell": {"Al": 3, "Hf": 20, "O": 66, "Sc": 9, "Si": 4}, "density_g_per_cm3": 6.779, "youngs_modulus_gpa": 130.841, "mean_coordination": 5.722, "mean_bond_length_angstrom": 2.04, "formation_energy_ev_per_atom": -3.605, "static_dielectric_constant": 15.574, "refractive_index": 1.977, "tauc_gap_ev": 5.706, "bulk_modulus_gpa": 112.37, "shear_modulus_gpa": 50.095, "electronic_dielectric_constant": 3.806, "hse06_gap_between_levels_at_gamma_ev": 5.597, "failures": [], "structure_from_the_learned_potential": {"cubic_cell_side_angstrom": 10.888, "positions_angstrom": {"Al": [[7.581, 1.497, 8.701], [8.393, 3.296, 4.98], [4.157, 5.686, 1.957]], "Hf": [[5.98, 7.062, 4.037], [10.494, 10.768, 8.117], [5.626, 9.605, 9.455], [5.862, 10.245, 1.908], [0.54, 2.374, 6.191], [0.558, 8.053, 2.085], [1.93, 2.344, 9.452], [0.468, 9.657, 5.01], [4.198, 9.747, 6.327], [9.583, 5.224, 7.286], [6.984, 3.504, 2.267], [4.595, 1.946, 8.042], [2.5, 5.16, 7.259], [8.473, 8.858, 3.29], [1.282, 0.631, 1.831], [8.321, 7.694, 8.917], [0.863, 4.858, 1.312], [8.874, 10.346, 0.315], [4.197, 6.925, 9.402], [7.913, 9.901, 6.274]], "O": [[4.943, 0.046, 3.457], [9.798, 4.506, 0.783], [9.895, 2.401, 4.893], [3.929, 2.573, 10.33], [3.413, 5.118, 5.402], [10.726, 5.899, 2.887], [0.539, 4.273, 7.109], [1.034, 3.729, 10.508], [1.237, 0.923, 10.689], [4.573, 6.096, 0.31], [8.75, 1.272, 10.064], [8.571, 2.461, 1.784], [7.732, 6.204, 7.715], [7.352, 8.372, 4.947], [2.766, 4.664, 2.117], [4.659, 3.305, 3.86], [6.007, 5.362, 5.217], [6.026, 0.539, 8.723], [8.475, 4.414, 3.608], [0.515, 0.375, 6.322], [9.589, 8.794, 1.465], [6.482, 2.91, 8.547], [1.548, 9.629, 1.163], [4.617, 0.109, 0.393], [6.307, 8.296, 2.277], [0.513, 0.219, 3.618], [0.334, 1.815, 8.3], [7.249, 2.242, 4.122], [10.143, 9.155, 6.774], [6.19, 10.667, 5.849], [4.585, 5.504, 7.987], [9.028, 10.445, 4.601], [1.294, 6.717, 0.847], [5.24, 3.231, 6.333], [8.592, 0.635, 7.463], [9.061, 4.33, 9.203], [5.709, 2.188, 1.462], [7.211, 9.096, 8.01], [4.051, 6.86, 3.221], [3.941, 8.75, 10.356], [10.158, 6.883, 8.329], [5.904, 5.393, 2.426], [2.3, 6.587, 8.735], [1.748, 8.507, 3.636], [1.56, 6.665, 6.241], [4.693, 8.164, 5.2], [8.163, 6.786, 3.119], [3.219, 0.61, 8.858], [7.794, 10.653, 2.337], [0.764, 2.771, 2.15], [2.921, 3.216, 7.89], [10.156, 0.64, 1.399], [8.199, 3.827, 6.596], [9.432, 9.465, 9.517], [3.146, 1.608, 1.867], [7.268, 4.588, 0.438], [6.968, 9.827, 0.065], [9.61, 5.865, 5.364], [4.487, 8.723, 7.953], [10.252, 8.295, 3.909], [8.51, 6.625, 10.68], [4.096, 0.913, 6.353], [2.02, 2.656, 5.03], [2.271, 9.19, 6.03], [6.259, 7.517, 9.796], [1.129, 9.553, 8.791]], "Sc": [[2.611, 3.039, 3.252], [0.911, 7.859, 7.729], [5.455, 1.376, 4.813], [2.445, 10.089, 10.148], [6.609, 6.608, 0.778], [9.293, 1.147, 3.28], [6.468, 4.63, 7.472], [2.832, 7.358, 4.795], [10.043, 2.455, 0.372]], "Si": [[4.354, 1.706, 0.727], [8.697, 4.992, 10.608], [9.342, 5.822, 3.774], [4.782, 4.279, 5.162]]}}, "structure_relaxed_by_dft": {"cubic_cell_side_angstrom": 10.857, "positions_angstrom": {"Al": [[7.57, 1.524, 8.666], [8.381, 3.288, 4.974], [4.136, 5.694, 1.931]], "Hf": [[5.959, 7.045, 4.013], [10.442, 10.744, 8.123], [5.622, 9.572, 9.401], [5.814, 10.256, 1.902], [0.546, 2.336, 6.183], [0.523, 8.04, 2.064], [1.942, 2.352, 9.436], [0.419, 9.619, 4.994], [4.167, 9.705, 6.275], [9.588, 5.215, 7.26], [6.94, 3.472, 2.281], [4.597, 1.936, 7.998], [2.508, 5.135, 7.199], [8.414, 8.848, 3.263], [1.287, 0.638, 1.865], [8.341, 7.672, 8.897], [0.86, 4.862, 1.301], [8.811, 10.353, 0.338], [4.203, 6.901, 9.336], [7.906, 9.854, 6.261]], "O": [[4.887, 10.825, 3.502], [9.761, 4.485, 0.796], [9.888, 2.409, 4.872], [3.912, 2.592, 10.365], [3.411, 5.067, 5.331], [10.683, 5.893, 2.861], [0.555, 4.242, 7.078], [1.022, 3.744, 10.473], [1.241, 0.957, 10.696], [4.562, 6.091, 0.29], [8.749, 1.271, 10.022], [8.537, 2.448, 1.773], [7.734, 6.202, 7.679], [7.319, 8.349, 4.935], [2.75, 4.679, 2.125], [4.699, 3.285, 3.792], [6.017, 5.337, 5.188], [6.028, 0.549, 8.711], [8.434, 4.395, 3.59], [0.496, 0.345, 6.321], [9.53, 8.78, 1.452], [6.46, 2.922, 8.514], [1.531, 9.613, 1.178], [4.505, 0.078, 0.408], [6.305, 8.299, 2.272], [0.505, 0.237, 3.637], [0.349, 1.803, 8.286], [7.248, 2.215, 4.123], [10.054, 9.127, 6.771], [6.175, 10.636, 5.853], [4.589, 5.496, 7.903], [9.011, 10.407, 4.583], [1.285, 6.718, 0.819], [5.241, 3.198, 6.287], [8.562, 0.652, 7.43], [9.026, 4.317, 9.17], [5.744, 2.019, 1.49], [7.209, 9.07, 7.999], [4.039, 6.878, 3.179], [3.924, 8.717, 10.276], [10.169, 6.868, 8.302], [5.871, 5.381, 2.415], [2.307, 6.555, 8.676], [1.713, 8.493, 3.625], [1.547, 6.623, 6.192], [4.668, 8.108, 5.192], [8.117, 6.768, 3.094], [3.217, 0.637, 8.853], [7.754, 10.654, 2.34], [0.765, 2.777, 2.158], [2.94, 3.218, 7.879], [10.135, 0.638, 1.416], [8.204, 3.808, 6.591], [9.397, 9.451, 9.523], [3.145, 1.618, 1.927], [7.229, 4.561, 0.455], [6.913, 9.809, 0.08], [9.583, 5.849, 5.338], [4.494, 8.677, 7.891], [10.19, 8.254, 3.887], [8.486, 6.597, 10.654], [4.07, 0.901, 6.326], [2.05, 2.617, 5.047], [2.231, 9.131, 6.035], [6.256, 7.496, 9.757], [1.126, 9.546, 8.776]], "Sc": [[2.597, 3.068, 3.273], [0.963, 7.852, 7.699], [5.441, 1.345, 4.804], [2.441, 10.072, 10.15], [6.591, 6.606, 0.777], [9.262, 1.158, 3.283], [6.471, 4.641, 7.425], [2.808, 7.327, 4.748], [10.046, 2.451, 0.381]], "Si": [[4.329, 1.683, 0.763], [8.657, 4.959, 10.587], [9.299, 5.809, 3.75], [4.798, 4.247, 5.113]]}}, "run_times": ["melt and quench on the learned potential PET-MAD-S 1.6 (with VASP's single points, to correct its pressure), 6 runs (102 atoms): 6,053 to 8,223 s each on 4 vCPUs (AMD EPYC).", "r²SCAN+rVV10 relaxation in VASP, 6 runs (102 atoms): 467 to 1,514 s each on 16 vCPUs (AMD EPYC, Intel Xeon).", "r²SCAN response to a field in VASP, 4 runs (102 atoms): 1,597 to 8,018 s each on 16 vCPUs (AMD EPYC, Intel Xeon).", "r²SCAN+rVV10 force constants in VASP, 4 runs (102 atoms): 983 to 1,136 s each on 16 vCPUs (AMD EPYC, Intel Xeon).", "r²SCAN+rVV10 elastic constants in VASP, 5 runs (102 atoms): 1,071 to 1,637 s each on 16 vCPUs (AMD EPYC).", "HSE06 levels in VASP, 4 runs (102 atoms): 271 to 306 s each on 16 vCPUs (AMD EPYC).", "r²SCAN optical spectrum in VASP, 4 runs (102 atoms): 584 to 1,031 s each on 16 vCPUs (AMD EPYC).", "r²SCAN+rVV10 elastic constants in VASP, with no result: 1,623 s on 16 vCPUs (AMD EPYC)."]}